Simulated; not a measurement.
{"formula": "K4SnSiSe6", "space_group": "P1", "property": "Bader charges", "method": {"name": "r²SCAN+rVV10, with Bader's analysis of the density", "program": "our DFT code", "known_error": "In our tests on over 100 crystals, our DFT code's and VASP's mean charges of an element differed by 0.01 e in the median, and by about 0.3 e at most, in perchlorates, where our DFT code's match a calculation with all the electrons."}, "notes": ["Sites are numbered by element in the order of the structure's list, and are given only where an element's atoms differ by 0.05 e or more.", "A Bader charge is not an oxidation state: in a salt it's usually smaller, and in an alloy it also counts how the atoms share the space.", "Our own script averages the atoms' charges, and gives any maximum of the density on a bond between two like atoms of a non-metal or metalloid to those atoms.", "The values leave out spin–orbit coupling.", "The remaining notes are on the crystal's structure and ground state.", "The gap in r²SCAN+rVV10 is typically 20 to 30% too narrow, by our tests."], "values": {"mean_charges_e": {"K": 0.82, "Sn": 1.25, "Si": 2.19, "Se": -1.12}, "charges_of_unlike_sites_e": {"Se1": -1.01, "Se2": -1.06, "Se3": -1.0, "Se4": -1.31, "Se5": -1.04, "Se6": -1.32}, "mean_basin_volumes_Å3": {"K": 22.5, "Sn": 21.6, "Si": 8.8, "Se": 42.6}}, "structure": {"cell": {"a": 6.832, "b": 7.426, "c": 8.52, "alpha": 74.86, "beta": 73.42, "gamma": 67.15}, "sites": [["K", "1a", 0, 0, 0], ["K", "1a", 0.2061, 0.4099, 0.2294], ["K", "1a", 0.4726, 0.7321, 0.424], ["K", "1a", 0.7541, 0.6663, 0.7968], ["Sn", "1a", 0.4675, 0.2615, 0.7983], ["Si", "1a", 0.7564, 0.1395, 0.4234], ["Se", "1a", 0.2591, 0.611, 0.8261], ["Se", "1a", 0.4047, 0.1459, 0.5596], ["Se", "1a", 0.4776, -0.0002, 0.0459], ["Se", "1a", 0.7439, 0.3744, 0.1971], ["Se", "1a", 0.852, 0.2415, 0.6253], ["Se", "1a", 0.9533, 0.8259, 0.3966]], "relaxed_in": "r²SCAN+rVV10", "starting_structure": "a calculated one from the Open Quantum Materials Database"}, "ground_state": {"method": "r²SCAN+rVV10", "program": "our DFT code", "energy_above_hull_meV_per_atom": 9, "magnetic_order": "none"}, "run_times": {"this_property": ["Our DFT code, r²SCAN+rVV10 single point with Bader charges (12 atoms, 120 k-points): 25 s on 16 vCPUs (Intel Xeon)."]}}